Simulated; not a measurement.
{"formula": "Na4CdP2", "space_group": "R-3m", "property": "effective masses", "method": {"name": "r²SCAN+rVV10 without spin–orbit coupling or phonons, as the bare bands' conductivity masses, averaged over each edge's carriers at 300 K", "program": "The DFT code and BoltzTraP2 26.3.1", "known_error": "In our tests against HSE06 with spin–orbit coupling, r²SCAN's mean masses were 8% off for the electrons of 12 semiconductors and 13% off for the holes of nine, which were mostly too light."}, "notes": ["A carrier's mass is the harmonic mean over directions.", "The distance to the next band is the least at one k-point, among the states within 0.1 eV of the edge.", "Spin–orbit coupling splits a degenerate valence top, and can make the holes' density-of-states mass lighter.", "Coordinates of k are in the reciprocal axes of the conventional cell.", "The remaining notes are on the crystal's structure and ground state.", "The gap in r²SCAN+rVV10 is typically 20 to 30% too narrow, by our tests."], "values": {"electron_mass_mₑ": 0.23, "electron_masses_by_direction_mₑ": {"in the ab plane": 0.29, "along c": 0.17}, "electron_density_of_states_mass_mₑ": 0.23, "effective_density_of_conduction_states_at_300_K_per_cm3": 2.8e+18, "conduction_bottom_at": "Γ", "distance_to_the_next_conduction_band_eV": 2.3, "hole_mass_mₑ": 1.4, "hole_masses_by_direction_mₑ": {"in the ab plane": 1.3, "along c": 1.9}, "hole_density_of_states_mass_mₑ": 3.5, "effective_density_of_valence_states_at_300_K_per_cm3": 1.7e+20, "valence_top_at": "zone-boundary point k = (0, 0, 1.5)", "distance_to_the_next_valence_band_eV": 0.0}, "structure": {"cell": {"a": 4.968, "c": 25.486}, "sites": [["Na", "6c", 0, 0, 0.2065], ["Na", "6c", 0, 0, 0.4057], ["Cd", "3a", 0, 0, 0], ["P", "6c", 0, 0, 0.0938]], "relaxed_in": "r²SCAN+rVV10", "starting_structure": "a calculated one from the Materials Project"}, "ground_state": {"method": "r²SCAN+rVV10", "program": "dft", "energy_above_hull_meV_per_atom": 19, "magnetic_order": "none"}, "notes_on_the_results": {"notes": ["Two bands meet at the valence top."]}, "run_times": {"this_property": ["r²SCAN+rVV10 single point with band energies, 2 runs (7 atoms, 50 k-points): 6 s (bands at 1 k-point) and 8 s (bands at 42 k-points) on 4 vCPUs (AMD EPYC).", "r²SCAN+rVV10 single point with band energies, 5 runs (7 atoms, 50 k-points): from 7 s (bands at 179 k-points) to 10 s (bands at 320 k-points) on 16 vCPUs (AMD EPYC), summing to 44 s.", "BoltzTraP2, band interpolation and Boltzmann transport (7 atoms, 3 bands, 655 irreducible k-points): 27 s on 4 vCPUs (AMD EPYC).", "Together these used 14 vCPU-minutes."]}}